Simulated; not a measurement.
{"formula": "La6P5F", "space_group": "C2/m", "property": "orbital make-up of the electronic states", "method": {"name": "r²SCAN+rVV10, with Löwdin's projections of the states", "program": "our DFT code", "known_error": "In our tests on 61 crystals, our DFT code and VASP agreed within 0.05 eV on a centre and 1 point on a share nine times in ten, but another choice of orbitals often changes a share by 10 to 60% of itself, and typically moves a centre by 0.1 eV, or by 0.3 for an early metal's d and 0.7 for a metal's p."}, "notes": ["Our DFT code projects the states on free atoms' orbitals, made orthogonal by Löwdin's method, and our own script averages over energy, so counts and shares are approximate.", "A shell's centre is the mean energy of the middle 80% of its filled states, over all its element's atoms, and its marks are the means around their 10% and 90% points. Its count includes its share of the bonds, so a formally empty shell has one too.", "What a shell has below the lowest energy that is counted, as in the 2s bands of N, O and F, is left out, so its count can be short.", "Energies are from the Fermi level, and states are counted down to −12 eV. A shell may have gaps between its marks, so its centre is a mean and needn't be a level. Weight in a distant band can pull a mark far out, and the centre too.", "Densities of states are of both spins, and are converged to about 5%, except beside narrow peaks and in dips. Those at the Fermi level are averaged over about 0.1 eV, so beside a steep edge they take in its tail.", "The rest of the states lies in shells that aren't named, such as most elements' outer s, or in no orbital, as between the atoms. Most metals' empty p shells aren't projected on, so their neighbours' counts and shares take in part of that weight.", "The d shell of La is wide enough to take in part of the neighbours' states, so its weight in the filled states and at the Fermi level can be too high.", "The f shell of La is empty in the free atom, so its count is mixed in from other states, and its weight in the filled states and at the Fermi level depends much on the projection."], "structure": {"cell": {"a": 7.28, "b": 12.608, "c": 7.281, "beta": 109.53}, "sites": [["La", "4i", 0.2482, 0, 0.7528], ["La", "8j", 0.2491, 0.1675, 0.2496], ["P", "2a", 0, 0, 0], ["P", "4g", 0, 0.3319, 0], ["P", "4h", 0, 0.1665, 0.5], ["F", "2d", 0, 0.5, 0.5]], "relaxed_in": "r²SCAN+rVV10", "starting_structure": "a calculated one from the Alexandria database"}, "values": {"filled_shells": {"La 5d": {"electrons_per_atom": 1.9, "centre_eV": -2.9, "lower_mark_eV": -8.5, "upper_mark_eV": -0.7}, "La 4f": {"electrons_per_atom": 0.2, "centre_eV": -2.14, "lower_mark_eV": -5.7, "upper_mark_eV": -0.6}, "P 3p": {"electrons_per_atom": 3.8, "centre_eV": -2.49, "lower_mark_eV": -3.4, "upper_mark_eV": -1.8}, "F 2p": {"electrons_per_atom": 5.6, "centre_eV": -6.89, "lower_mark_eV": -6.9, "upper_mark_eV": -6.8}}, "states_at_the_fermi_level_per_eV_per_atom": 0.3, "mean_states_per_eV_per_atom_in_ranges_from_the_fermi_level": {"−1.5 to 0 eV": 0.12, "−0.3 to 0 eV": 0.26, "0 to 0.3 eV": 0.37, "0 to 1.5 eV": 0.59}, "shares_at_the_fermi_level_percent": {"La 5d": 76, "La 4f": 10, "P 3p": 9, "F 2p": 1, "the rest": 4}, "states_at_the_fermi_level_per_eV_per_atom_of_its_element": {"La 5d": 0.46, "La 4f": 0.06, "P 3p": 0.064, "F 2p": 0.022}}, "ground_state": {"method": "r²SCAN+rVV10", "program": "our DFT code", "energy_above_hull_meV_per_atom": 6, "magnetic_order": "none"}, "notes_on_the_results": {"notes": ["Within 1.5 eV of the Fermi level the density of states, per eV and atom and averaged over about 0.1 eV, is highest (0.87) at +1.40 eV. Unaveraged, it is under 0.002, as in a gap or a very light band, from about −1.34 to −1.09 eV."]}, "run_times": {"this_property": ["Our DFT code, r²SCAN+rVV10 single point with density of states (12 atoms, 180 k-points, 1,210-point k-mesh for the density of states): 54 s on 16 vCPUs (AMD EPYC)."]}}